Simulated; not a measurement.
{"formula": "WMo3Te2Se6", "space_group": "P-6m2", "property": "band gap", "method": {"name": "HSE06, without phonons or spin–orbit coupling, but for the values that name the coupling", "program": "dft", "known_error": "In our tests on 27 semiconductors to which it gave under 1 eV, HSE06 missed the measured gap by 0.2 eV on average."}, "notes": ["The change that spin–orbit coupling makes to the gap is from HSE06 made self-consistent with it."], "caution": "The crystal's structure or ground state is in some doubt; see the notes after the results.", "values": {"band_gap_eV": 0.89, "gap_type": "indirect", "valence_top_at": "M", "conduction_bottom_at": "K", "least_direct_gap_eV": 1.05, "least_direct_gap_at": "K", "band_gap_with_spin_orbit_eV": 0.86, "gap_type_with_spin_orbit": "direct, or nearly so", "least_direct_gap_with_spin_orbit_eV": 0.86}, "structure": {"cell": {"a": 3.358, "c": 26.789}, "sites": [["W", "1a", 0, 0, 0], ["Mo", "1b", 0, 0, 0.5], ["Mo", "2h", "1/3", "2/3", 0.2431], ["Te", "2h", "1/3", "2/3", 0.4303], ["Se", "2g", 0, 0, 0.1819], ["Se", "2g", 0, 0, 0.3043], ["Se", "2h", "1/3", "2/3", 0.0614]], "relaxed_in": "r²SCAN+rVV10", "starting_structure": "a calculated one from the Alexandria database"}, "ground_state": {"method": "r²SCAN+rVV10", "program": "dft", "energy_above_hull_meV_per_atom": 24, "band_gap_eV": 0.64, "band_gap_with_spin_orbit_eV": 0.63, "magnetic_order": "none"}, "notes_on_the_results": {"notes": ["The remaining notes are on the crystal's structure and ground state.", "The crystal's relaxation began in space group P3m1 with 12 atoms in the primitive cell, and ended within 0.03 Å of the higher symmetry of space group P-6m2.", "Learned potentials relaxed some other structures of this formula and put them higher, and DFT didn't calculate them, so one may still be lower."]}, "run_times": {"this_property": ["HSE06 single point with band energies, 2 runs (12 atoms): 33 s (25 k-points, bands at 2 k-points) and 44 s (64 k-points, bands at 5 k-points) on 16 vCPUs (AMD EPYC).", "HSE06 single point (12 atoms, 64 k-points): 35 s on 16 vCPUs (AMD EPYC).", "HSE06+SOC single point with band energies (12 atoms, 25 k-points, bands at 2 k-points): 1.9 min on 32 vCPUs (AMD EPYC).", "Together these used 90 vCPU-minutes."]}}